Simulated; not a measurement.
{"formula": "ZnSnAs2", "space_group": "I-42d", "property": "the elastic constants, and the bulk, shear and Young's moduli", "method": {"name": "small strains, starting from the crystal as relaxed in r²SCAN", "program": "VASP 6.6.1", "run_in": "r²SCAN", "as_run": ["VASP strained the relaxed crystal, in r²SCAN."], "in_general": "The cell is strained slightly along each independent direction, its atoms are relaxed, and the elastic constants are read from the stresses, in the ground state's own method and magnetic order. The moduli are Hill's means for a dense polycrystal at 0 K. They say how a perfect crystal gives at first, and nothing of when it yields or breaks. Our DFT code, VASP or ABINIT gives the forces and stresses, and our own scripts fit the constants to them. Outside our DFT code they also relax the atoms, and they correct VASP's stress for its cutoff."}, "notes": ["VASP strained the relaxed crystal, in r²SCAN."], "values": {"bulk_modulus_in_GPa": 62, "shear_modulus_in_GPa": 35, "Young's_modulus_in_GPa": 89}, "structure": {"cell": {"a": 5.866, "c": 11.767}, "sites": [["Zn", "4a", 0, 0, 0], ["Sn", "4b", 0, 0, 0.5], ["As", "8d", 0.2267, 0.25, 0.125]], "relaxed_in": "r²SCAN", "starting_structure": "a measured one from the Crystallography Open Database"}, "notes_on_the_results": {"notes": ["Elastic constants in GPa (atoms relaxed under strains of about 1%, x along a and y in the plane of a and b): C₁₁ = 93.1, C₁₂ = 46.5, C₁₃ = 46.7, C₃₃ = 95.7, C₄₄ = 46.5, C₆₆ = 46.5.", "A polycrystal, by Hill's mean: bulk modulus 62.4 GPa, shear modulus 35.4 GPa, Young's modulus 89.4 GPa, Poisson's ratio 0.26."]}, "run_times": {"this_calculation": ["The learned potential PET-OMat, finite-difference Hessian to precondition DFT's relaxation, 4 runs (8 atoms): 9 to 10 s each on 4 vCPUs (Intel Xeon), summing to 38 s.", "VASP, r²SCAN relaxation in a fixed cell for the elastic constants, 4 runs (8 atoms, 12×12×12 k-mesh): from 23 min (2 steps) to 2.0 h (3 steps) on 32 vCPUs (AMD EPYC), summing to 4.1 h.", "Together these used 130 vCPU-hours."]}}